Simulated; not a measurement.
{"formula": "S4N2", "space_group": "P4_2nm", "property": "electric field gradients and quadrupole couplings", "method": {"name": "r²SCAN+rVV10", "program": "dft", "known_error": "In our tests on 74 crystals, 83 quadrupole couplings of various elements lay typically 10% from the measured ones, and within 25% four times in five, though small ones can be far off."}, "notes": ["The gradients are for atoms at rest. Vzz is the tensor's principal value of largest size. A coupling is the size of eQVzz/h, for the isotope's tabulated quadrupole moment Q (Stone, IAEA, INDC(NDS)-0833, 2021). A site's number counts its element's sites in the structure's order."], "caution": "The crystal's structure or ground state is in some doubt; see the notes after the results.", "structure": {"cell": {"a": 11.151, "c": 3.744}, "sites": [["N", "8d", 0.0713, 0.2449, 0], ["S", "4c", 0.1118, 0.1118, 0.0624], ["S", "4c", 0.3241, 0.3241, -0.0018], ["S", "8d", 0.1434, 0.6503, 0.3278]], "relaxed_in": "r²SCAN+rVV10", "starting_structure": "a measured one from the Crystallography Open Database"}, "values": {"sites": {"N": {"Vzz_1e21_V_per_m2": 5.58, "asymmetry": 0.62, "Vzz_axis": "at 27° to its shortest bond (to S)", "isotope": "14N", "quadrupole_coupling_size_MHz": 2.76, "highest_NQR_line_MHz": 2.49}, "S1": {"Vzz_1e21_V_per_m2": 15.1, "asymmetry": 0.29, "isotope": "33S", "quadrupole_coupling_size_MHz": 25.3, "highest_NQR_line_MHz": 12.8}, "S2": {"Vzz_1e21_V_per_m2": -28.6, "asymmetry": 0.28, "isotope": "33S", "quadrupole_coupling_size_MHz": 48.0, "highest_NQR_line_MHz": 24.3}, "S3": {"Vzz_1e21_V_per_m2": -28.7, "asymmetry": 0.56, "isotope": "33S", "quadrupole_coupling_size_MHz": 48.1, "highest_NQR_line_MHz": 25.3}}}, "ground_state": {"method": "r²SCAN+rVV10", "program": "dft", "energy_above_hull_meV_per_atom": 439, "magnetic_order": "none"}, "notes_on_the_results": {"notes": ["By Löwdin's projections, N's p orbital along the axis of Vzz holds 1.14 electrons, and the two across it 1.48 each on average. These counts move charge from anions to cations, so they compare only between sites with like neighbours, and to about 0.03 electron. In our tests such counts followed large changes of a gradient, but not always those of about 10%.", "The remaining notes are on the crystal's structure and ground state.", "In our tests on crystals of molecules, so narrow a gap in r²SCAN+rVV10 was typically 25 to 40% narrower than HSE06's, which may itself be too narrow."]}, "run_times": {"this_property": ["r²SCAN+rVV10 single point with electric field gradients (24 atoms, 80 k-points): 12 s on 16 vCPUs (Intel Xeon).", "r²SCAN+rVV10 single point (24 atoms, 80 k-points): 28 s on 16 vCPUs (Intel Xeon).", "Together these used 11 vCPU-minutes."]}}